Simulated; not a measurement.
{"formula": "PdCu2Au", "space_group": "I4/mmm", "property": "electric field gradients and quadrupole couplings", "method": {"name": "r²SCAN", "program": "our DFT code", "known_error": "These runs use's own PAW data, which differ from the ground state's."}, "notes": ["The gradients are for atoms at rest. Vzz is the tensor's principal value of largest size. A coupling is the size of eQVzz/h, for the isotope's tabulated quadrupole moment Q (Stone, IAEA, INDC(NDS)-0833, 2021).", "Spin–orbit coupling is left out, which can move the gradients at and beside Au. In our tests it moved some heavy elements' by next to nothing, and Bi's in Bi₂Se₃ by over half."], "caution": "Some of these results are doubtful; see the notes after them.", "values": {"sites": {"Pd": {"Vzz_1e21_V_per_m2": 2.48, "asymmetry": 0.0, "isotope": "105Pd", "quadrupole_coupling_size_MHz": 39.6, "highest_NQR_line_MHz": 11.9}, "Cu": {"Vzz_1e21_V_per_m2": -0.81, "asymmetry": 0.0, "isotope": "63Cu", "quadrupole_coupling_size_MHz": 4.31, "highest_NQR_line_MHz": 2.15}, "Au": {"Vzz_1e21_V_per_m2": 9.55, "asymmetry": 0.0, "Vzz_axis": "along c", "isotope": "197Au", "quadrupole_coupling_size_MHz": 126, "highest_NQR_line_MHz": 63.2}}}, "structure": {"cell": {"a": 4.001, "c": 6.909}, "sites": [["Pd", "2a", 0, 0, 0], ["Cu", "4d", 0, 0.5, 0.25], ["Au", "2b", 0, 0, 0.5]], "relaxed_in": "r²SCAN", "starting_structure": "a calculated one from the Open Quantum Materials Database"}, "ground_state": {"method": "r²SCAN", "program": "our DFT code", "energy_above_hull_meV_per_atom": 0, "magnetic_order": "none"}, "notes_on_the_results": {"notes": ["By Löwdin's projections in our DFT code, Au's d orbitals hold 9.74 electrons, and dxy + dx²−y² − (dxz + dyz)/2 − dz² is 0.00, with z along the axis of Vzz. These counts move charge from anions to cations, so they compare only between sites with like neighbours, and to about 0.03 electron. A positive imbalance makes Vzz more positive, but uneven p orbitals, which aren't counted, often outweigh it.", "The gradient at Pd is what is left of large parts that cancel. In our repeats of gradients over 0.3 × 10²¹ V/m² that passed our other checks, our DFT code's and VASP's sizes differed by over a quarter at 3 of 36 sites of Pd.", "The gradient at Au is less sure than the known error says. Those of linear gold(I) were 11 to 38% too small, and those of square-planar gold(III) up to 1.9 mm/s off, most of all where the measured one is near zero.", "At Pd and Cu, a coarser mesh of k-points may change the gradient by up to a quarter, or by 0.04 × 10²¹ V/m² where it is small."]}, "run_times": {"this_property": ["Our DFT code, r²SCAN single point with electric field gradients (4 atoms, 18,432 k-points): 46 s on 4 vCPUs (Intel Xeon).", "Our DFT code, r²SCAN single point with electric field gradients on a coarser k-mesh as a check (4 atoms, 20×20×20 k-mesh): 50 s on 4 vCPUs (Intel Xeon).", "Our DFT code, r²SCAN single point (4 atoms, 3,888 k-points): 23 s on 4 vCPUs (AMD EPYC).", "Together these used 7.9 vCPU-minutes."]}}